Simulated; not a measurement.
{"formula": "Sr2MgGe2O7", "space_group": "P-42_1m", "property": "point defect", "of": {"defect": "Mg on Sr's site"}, "method": {"name": "r²SCAN supercell at one k-point, searched from several starting structures in PBEsol, corrected for its size, and set against HSE06's band edges", "program": "VASP 6.6.1, with our DFT code for the band edges and the permittivity, and pydefect 0.10.1 for the correction", "known_error": "This sort of defect wasn't checked systematically, but donors' levels deeper than 0.1 eV were 0.4 eV from measured ones on average, and anion vacancies' 0.6 eV; formation energies were 0.5 eV off for Schottky and Frenkel pairs, nearly all in halides, and a like calculation of neutral oxygen vacancies was 0.8 eV off."}, "notes": ["Charges from +2 to −2 were calculated, in a supercell of 48 atoms whose images lie 9.8 Å apart. There, at one mean-value k-point, away from Γ, VASP relaxed 18 defect structures with PBEsol, and then, with r²SCAN, the best at each charge that the defect held. A relaxation stops, often at its first step in the second functional, once it is predicted to gain under 4 meV more in the first or 8 meV in the second, and that gain is counted. One that runs out of steps may have up to 50 meV left. The size correction (after Kumagai and Oba) uses a static permittivity of 7.1 to 9.6 by axis.", "An electron that might trap itself beside it wasn't sought. Only the nearest neighbours are listed, so longer bonds may be left out.", "The remaining notes are on the crystal's structure and ground state.", "The gap in r²SCAN is typically 20 to 30% too narrow, by our tests."], "caution": "Some of these results are doubtful; see the notes after them.", "values": {"stable_charges": null, "transition_levels": null, "formation_energy_with_fermi_level_at_valence_band_top_eV": null, "formation_energy_with_fermi_level_in_mid_gap_eV": null}, "structure": {"cell": {"a": 8.175, "c": 5.318}, "sites": [["Sr", "4e", 0.1652, 0.6652, 0.4917], ["Mg", "2a", 0, 0, 0], ["Ge", "4e", 0.3572, 0.8572, 0.0505], ["O", "2c", 0, 0.5, 0.817], ["O", "4e", 0.3615, 0.8615, 0.7261], ["O", "8f", 0.0816, 0.1783, 0.7949]], "relaxed_in": "r²SCAN", "starting_structure": "a calculated one from the Materials Project"}, "ground_state": {"method": "r²SCAN", "program": "our DFT code", "energy_above_hull_meV_per_atom": 0, "magnetic_order": "none"}, "notes_on_the_results": {"notes": ["The band edges are HSE06's, by our DFT code, 5.5 eV apart. Aligned by the mean electrostatic potential, HSE06's valence-band top lies 0.80 eV below r²SCAN's, and its conduction-band bottom 0.30 eV above r²SCAN's, whose gap is 4.39 eV with the supercell's settings. Unless it is said below, a deep level stays put while those edges move, so its depth changes by that edge's shift.", "The defect's levels aren't settled, since at a charge of +2 and −2 the whole cell rearranged. Started from the same rearrangement, the perfect supercell gains nothing that matters in PBEsol, so the rearrangement is the defect's own, and reaches too far for this cell.", "The study goes on without counting those runs of the defect, so none of the numbers below is settled. That leaves no calculated state at a charge of +2, though one there may be stable. It may lie far lower, so any formation energy below may be far too high, and any charge beyond those that were calculated is a guess. As the Fermi level rises through the gap, the defect's charge goes from +1 to 0. (+1/0) lies 1.22 eV above the valence-band top and 4.27 eV below the conduction-band bottom: its hole traps itself on a single O (one with 1 Ge, 1 Mg and 1 Sr neighbours). That comes from the closed shell's own orbital, counted from the band edge, which avoids the self-interaction that spreads such a carrier. This level moves with that edge, so HSE06's shift is no part of its depth. This study doesn't try the perfect crystal, which may trap a hole as deeply by itself.", "At a charge of 0, it has 5 O at 2.05 to 2.35 Å, where Sr had 8 O at 2.57 to 2.88 Å (of which 3 O are now 3.55 to 4.14 Å away), and lies 0.9 Å off the site. At a charge of +1 the defect has the trapped hole. 83% of its orbital is on one O. The O's bond to Ge, of 1.75 Å, lengthens by 0.06 Å, its bond to Mg, of 2.11 Å, lengthens by 0.23 Å, and its bond to Sr, of 2.79 Å, lengthens by 0.62 Å. The O moves 0.29 Å relative to those neighbours.", "Formation energy, not settled: 1.35 eV with the Fermi level in mid-gap (0.12 eV at the valence-band top and 1.35 eV at the conduction-band bottom), under the conditions of growth that favour the defect most, with chemical potentials, counted from the elements at 0 K, of −4.96 eV for Mg and −5.69 eV for Sr, in equilibrium with solid Mg₂GeO₄ from the Materials Project and solid SrMgGe₂O₆ (structure by analogy). Under the conditions that favour it least, it costs 0.24 eV more.", "At a charge of +1 the defect can capture an electron from the conduction-band bottom, which frees 4.27 eV. Its luminescence isn't settled, since its levels aren't, so these numbers are only for information. The atoms then move, by 5.1 amu^½ Å in mass-weighted distance, and give 1.32 eV to phonons, so the emission peaks at 2.95 eV. Of that relaxation, 0.48 eV is the correction for the cell's size, mostly for the ions' polarisation beyond it. The motion and its forces are only those within the cell. By the forces that set off that motion, the phonons' mean energy is 55 meV, and so the Huang–Rhys factor is 24. That makes the band 0.64 eV wide at half its height in the cold, and 0.72 eV at 300 K. The two states' parabolas cross 1.6 eV up, which is the classical barrier to capture without light. Any error in HSE06's gap passes into these energies.", "At a charge of +2 and −2 at least one starting structure didn't settle, or rearranged the whole cell, and is left out.", "These further numbers aren't settled. States at a charge of +2 and −2 aren't counted, since the whole cell rearranged. If they are counted, then by r²SCAN's own states, at +2, 0 and −2, without the trapped one, (+2/0) lies 0.06 eV above the valence-band top, and (0/−2) lies 0.38 eV below the conduction-band bottom."]}, "run_times": {"this_property": ["Our DFT code, r²SCAN single point (24 atoms, 24 k-points): 16 s on 4 vCPUs (AMD EPYC).", "Our DFT code, HSE06 single point with band energies (24 atoms, 16 k-points, bands at 2 k-points): 69 s on 16 vCPUs (AMD EPYC).", "Our DFT code, r²SCAN single point with band energies (24 atoms, 54 k-points, bands at 4 k-points): 33 s on 4 vCPUs (AMD EPYC).", "Our DFT code, r²SCAN DFPT Γ-point phonons, permittivity and Born charges with their ground state (24 atoms, 24 k-points, further k-points of its own for the field's response): 78 s on 16 vCPUs (AMD EPYC).", "pydefect, finite-size charge corrections, 27 runs: 2 to 4 s each on 4 vCPUs (AMD EPYC), summing to 61 s.", "Its runs, timed or not, include those on the perfect crystal, and any on an element, but not those behind its hull of competing phases."]}}